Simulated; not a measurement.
{"formula": "Ca5Te4Se", "space_group": "Immm", "property": "relaxed structure and formation energy", "method": {"name": "r²SCAN+rVV10", "program": "dft", "known_error": "On compounds with a large volume per atom in our tests, it missed measured formation enthalpies by 0.06 eV per atom and volumes by 1.7% on average. Its competing phases and elements may have used any of our builds. Put on one zero, their energies agreed within 0.13 meV per atom in nine of ten, but about one magnetic run in fifty ended in another state."}, "notes": ["A learned potential took the relaxation's first steps, and DFT finished it. No distortion of lower symmetry was looked for, except any that an order of spins or orbitals brings, so the crystal may be unstable against one.", "The values with spin–orbit coupling rest on a further run, with no atom moved. All the others leave it out.", "The hull is built from a list of measured and predicted phases of these elements, in the same method. Most of those were relaxed by a learned potential and then loosely by DFT, which in a few left the potential's cell as it was.", "A label such as Ca1 counts that element's sites, in the structure's order.", "The formation energy is relative to fcc Ca, trigonal Te and trigonal Se.", "Our list of phases has no other structure of this formula, so none was compared.", "The gap in r²SCAN+rVV10 is typically 20 to 30% too narrow, by our tests.", "With spin–orbit coupling a gap in r²SCAN+rVV10 is usually too narrow, so it needn't be nearer the real one than the gap without."], "values": {"formation_energy_eV_per_atom": -1.992, "energy_above_hull_meV_per_atom": 17, "cohesive_energy_eV_per_atom": 4.37, "band_gap_eV": 1.87, "gap_is_direct": false, "least_direct_gap_eV": 2.15, "density_g_per_cm3": 4.27, "volume_Å3_per_atom": 30.73, "magnetic_order": "none", "formation_energy_with_spin_orbit_eV_per_atom": -1.984, "band_gap_with_spin_orbit_eV": 1.64, "least_direct_gap_with_spin_orbit_eV": 1.93, "dimensions_of_bonding": 3, "is_polar": false, "nearest_neighbours_Å": {"Ca–Se": 3.01, "Ca–Te": 3.12}, "neighbours": {"Ca1": "4 Te at 3.12 Å and 2 Se at 3.14 Å [CaTe₄Se₂ octahedron]", "Ca2": "6 Te (2 at 3.14, 2 at 3.15 and 2 at 3.17 Å) [CaTe₆ octahedron]", "Ca3": "2 Se at 3.01 Å and 4 Te (2 at 3.14 and 2 at 3.20 Å) [CaSe₂Te₄ octahedron, angles 87 to 94°]", "Te1": "6 Ca (2 at 3.12, 2 at 3.14 and 2 at 3.17 Å)", "Te2": "6 Ca (2 at 3.14, 2 at 3.15 and 2 at 3.20 Å)", "Se": "6 Ca (4 at 3.01 and 2 at 3.14 Å)"}, "lowest_mixture_of_other_formulas": [{"formula": "CaTe", "space_group": "Fm-3m", "share_of_atoms": 0.8, "formation_energy_eV_per_atom": -1.927, "structure_is_from": "the Materials Project"}, {"formula": "CaSe", "space_group": "Fm-3m", "share_of_atoms": 0.2, "formation_energy_eV_per_atom": -2.337, "structure_is_from": "the Materials Project"}], "energy_above_that_mixture_meV_per_atom": 17}, "structure": {"cell": {"a": 4.417, "b": 6.276, "c": 22.169}, "sites": [["Ca", "2a", 0, 0, 0], ["Ca", "4i", 0, 0, 0.2018], ["Ca", "4i", 0, 0, 0.4077], ["Te", "4j", 0.5, 0, 0.0995], ["Te", "4j", 0.5, 0, 0.3034], ["Se", "2d", 0.5, 0, 0.5]], "relaxed_in": "r²SCAN+rVV10", "before_relaxation": {"source": "a calculated one from the Alexandria database", "space_group": "Immm", "cell": {"a": 4.45, "b": 6.324, "c": 22.344}, "sites": [["Ca", "2a", 0, 0, 0], ["Ca", "4i", 0, 0, 0.2018], ["Ca", "4i", 0, 0, 0.4077], ["Te", "4j", 0.5, 0, 0.0995], ["Te", "4j", 0.5, 0, 0.3034], ["Se", "2d", 0.5, 0, 0.5]]}}, "notes_on_the_results": {"notes": ["Through their 4 Te and 2 Se, Ca1 and Ca3 each share edges with 12 Ca, and corners with 6 Ca (Ca–Se/Te–Ca 174 to 180°). Through its 6 Te, Ca2 shares edges with 12 Ca, and corners with 6 Ca (Ca–Te–Ca 176 to 179°).", "The relaxed crystal is itself among the listed phases, one from Alexandria.", "No moments survive from a start with parallel spins.", "The band gap is indirect, from Γ to the zone-boundary point k = (0.5, 0, 0.5). The least direct gap lies at the zone-boundary point k = (0, 0, 1). Here k is in the reciprocal axes of the conventional cell."]}, "run_times": {"relaxation_and_ground_state": ["The learned potential PET-MAD, first guess at the structure, which DFT may not use (10 atoms): 13 s on 4 vCPUs (AMD EPYC).", "r²SCAN+rVV10 single point, 3 runs (10 atoms): from 9 s (25 k-points) to 18 s (120 k-points) on 4 vCPUs (AMD EPYC), summing to 40 s.", "r²SCAN+rVV10 relaxation (10 atoms, 25 k-points, 5 steps): 14 s on 4 vCPUs (AMD EPYC).", "r²SCAN+rVV10 single point with band energies (10 atoms, 25 k-points, bands at 52 k-points): 9 s on 16 vCPUs (AMD EPYC).", "r²SCAN+rVV10 single point with band energies (10 atoms, 25 k-points, bands at 13 k-points): 11 s on 4 vCPUs (AMD EPYC).", "r²SCAN+rVV10+SOC single point with band energies, 2 runs (10 atoms, 25 k-points): 12 s (bands at 9 k-points) and 17 s (with a search for the band edges over many further k-points) on 16 vCPUs (AMD EPYC).", "Together these used 15 vCPU-minutes."]}}